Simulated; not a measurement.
{"formula": "BaSrBiSbO6", "space_group": "P-1", "property": "infrared spectrum", "method": {"name": "r²SCAN, from the harmonic vibrations at Γ and the Born charges", "program": "dft", "known_error": "In our tests of r²SCAN on 200 measured infrared and Raman lines of 41 crystals, half of the frequencies were within 1.6% and nine in ten within 7%, soft ones worst, but no intensity was compared with a measurement."}, "notes": ["By symmetry, the optical modes are 24Ag, seen in Raman spectra alone; and 33Au, seen in infrared spectra alone.", "Only a few kinds of bond are examined in naming a mode's motion, so it may also stretch others.", "The lines are at their harmonic, transverse frequencies. Stability away from Γ wasn't calculated. Intensities are areas, averaged over directions and for a mole of the formula as it's written. A relative one has the largest as 100, and is null where symmetry forbids the line. Only the main shares of the kinetic energy are given.", "The values leave out spin–orbit coupling.", "The remaining notes are on the crystal's structure and ground state.", "With spin–orbit coupling a gap in r²SCAN is usually too narrow, so it needn't be nearer the real one than the gap without."], "caution": "Some of these results are doubtful; see the notes after them.", "values": {"infrared_active_lines": 33, "strongest_line_cm-1": 313, "its_intensity_km_per_mol": 888, "total_intensity_km_per_mol": 10318, "highest_polar_longitudinal_frequency_cm-1": 659, "lines": [{"frequency_cm-1": 63, "symmetry": "Au", "relative_intensity": 2, "raman_active": false, "kinetic_energy": "Bi 53%, Ba 26%, Sr 15%"}, {"frequency_cm-1": 68, "symmetry": "Ag", "relative_intensity": null, "raman_active": true, "kinetic_energy": "Ba 50%, O 37%"}, {"frequency_cm-1": 68, "symmetry": "Au", "relative_intensity": 4, "raman_active": false, "kinetic_energy": "Sr 33%, Bi 28%, Ba 26%"}, {"frequency_cm-1": 71, "symmetry": "Au", "relative_intensity": 2, "raman_active": false, "kinetic_energy": "Bi 33%, Sr 32%, Ba 21%"}, {"frequency_cm-1": 79, "symmetry": "Ag", "relative_intensity": null, "raman_active": true, "kinetic_energy": "O 44%, Sr 43%"}, {"frequency_cm-1": 91, "symmetry": "Au", "relative_intensity": 7, "raman_active": false, "kinetic_energy": "Bi 56%, Sb 19%, O 18%"}, {"frequency_cm-1": 97, "symmetry": "Au", "relative_intensity": 2, "raman_active": false, "kinetic_energy": "Bi 57%, Sb 20%, O 15%"}, {"frequency_cm-1": 99, "symmetry": "Ag", "relative_intensity": null, "raman_active": true, "kinetic_energy": "Ba 58%, O 38%"}, {"frequency_cm-1": 104, "symmetry": "Au", "relative_intensity": 5, "raman_active": false, "kinetic_energy": "Sr 33%, Sb 26%, Bi 21%"}, {"frequency_cm-1": 104, "symmetry": "Ag", "relative_intensity": null, "raman_active": true, "kinetic_energy": "O 49%, Sr 43%"}, {"frequency_cm-1": 112, "symmetry": "Ag", "relative_intensity": null, "raman_active": true, "kinetic_energy": "Ba 46%, Sr 30%, O 24%"}, {"frequency_cm-1": 116, "symmetry": "Au", "relative_intensity": 6, "raman_active": false, "kinetic_energy": "Ba 42%, Bi 29%, Sr 17%"}, {"frequency_cm-1": 119, "symmetry": "Au", "relative_intensity": 7, "raman_active": false, "kinetic_energy": "Ba 28%, Bi 26%, Sr 20%"}, {"frequency_cm-1": 122, "symmetry": "Ag", "relative_intensity": null, "raman_active": true, "kinetic_energy": "Sr 69%, Ba 22%"}, {"frequency_cm-1": 124, "symmetry": "Au", "relative_intensity": 3, "raman_active": false, "kinetic_energy": "Bi 38%, Ba 25%, Sr 21%"}, {"frequency_cm-1": 129, "symmetry": "Ag", "relative_intensity": null, "raman_active": true, "kinetic_energy": "Ba 64%, O 24%"}, {"frequency_cm-1": 129, "symmetry": "Au", "relative_intensity": 9, "raman_active": false, "kinetic_energy": "Sb 42%, O 31%", "motion": "shifts SbO₆ groups"}, {"frequency_cm-1": 133, "symmetry": "Ag", "relative_intensity": null, "raman_active": true, "kinetic_energy": "O 50%, Sr 33%, Ba 16%"}, {"frequency_cm-1": 142, "symmetry": "Au", "relative_intensity": 98, "raman_active": false, "kinetic_energy": "O 42%, Bi 26%, Sb 23%", "motion": "shifts SbO₆ groups"}, {"frequency_cm-1": 146, "symmetry": "Au", "relative_intensity": 59, "raman_active": false, "kinetic_energy": "Bi 40%, O 36%"}, {"frequency_cm-1": 148, "symmetry": "Au", "relative_intensity": 69, "raman_active": false, "kinetic_energy": "O 41%, Sb 25%, Bi 25%", "motion": "shifts SbO₆ groups"}, {"frequency_cm-1": 154, "symmetry": "Ag", "relative_intensity": null, "raman_active": true, "kinetic_energy": "O 55%, Sr 30%, Ba 15%"}, {"frequency_cm-1": 164, "symmetry": "Au", "relative_intensity": 62, "raman_active": false, "kinetic_energy": "O 37%, Bi 20%, Sr 19%"}, {"frequency_cm-1": 167, "symmetry": "Au", "relative_intensity": 5, "raman_active": false, "kinetic_energy": "O 34%, Sr 29%, Bi 16%"}, {"frequency_cm-1": 175, "symmetry": "Ag", "relative_intensity": null, "raman_active": true, "kinetic_energy": "O 88%", "motion": "turns SbO₆ groups"}, {"frequency_cm-1": 218, "symmetry": "Au", "relative_intensity": 5, "raman_active": false, "kinetic_energy": "O 90%", "motion": "bends SbO₆ groups"}, {"frequency_cm-1": 220, "symmetry": "Ag", "relative_intensity": null, "raman_active": true, "kinetic_energy": "O 97%", "motion": "turns SbO₆ groups"}, {"frequency_cm-1": 222, "symmetry": "Ag", "relative_intensity": null, "raman_active": true, "kinetic_energy": "O 87%", "motion": "turns SbO₆ groups"}, {"frequency_cm-1": 226, "symmetry": "Au", "relative_intensity": 1, "raman_active": false, "kinetic_energy": "O 92%", "motion": "bends SbO₆ groups"}, {"frequency_cm-1": 246, "symmetry": "Au", "relative_intensity": 4, "raman_active": false, "kinetic_energy": "O 91%", "motion": "bends SbO₆ groups"}, {"frequency_cm-1": 254, "symmetry": "Au", "relative_intensity": 2, "raman_active": false, "kinetic_energy": "O 88%", "motion": "bends SbO₆ groups"}, {"frequency_cm-1": 263, "symmetry": "Au", "relative_intensity": 14, "raman_active": false, "kinetic_energy": "O 94%", "motion": "bends SbO₆ groups"}, {"frequency_cm-1": 282, "symmetry": "Au", "relative_intensity": 1, "raman_active": false, "kinetic_energy": "O 98%", "motion": "bends SbO₆ groups"}, {"frequency_cm-1": 305, "symmetry": "Au", "relative_intensity": 86, "raman_active": false, "kinetic_energy": "Sb 50%, O 47%", "motion": "bends SbO₆ groups"}, {"frequency_cm-1": 313, "symmetry": "Au", "relative_intensity": 100, "raman_active": false, "kinetic_energy": "O 49%, Sb 47%", "motion": "bends SbO₆ groups"}, {"frequency_cm-1": 317, "symmetry": "Ag", "relative_intensity": null, "raman_active": true, "kinetic_energy": "O 99%", "motion": "bends SbO₆ groups"}, {"frequency_cm-1": 322, "symmetry": "Au", "relative_intensity": 97, "raman_active": false, "kinetic_energy": "O 54%, Sb 43%", "motion": "bends SbO₆ groups"}, {"frequency_cm-1": 334, "symmetry": "Au", "relative_intensity": 37, "raman_active": false, "kinetic_energy": "O 54%, Sb 40%", "motion": "bends SbO₆ groups"}, {"frequency_cm-1": 341, "symmetry": "Ag", "relative_intensity": null, "raman_active": true, "kinetic_energy": "O 99%", "motion": "bends SbO₆ groups"}, {"frequency_cm-1": 344, "symmetry": "Au", "relative_intensity": 5, "raman_active": false, "kinetic_energy": "O 55%, Sb 40%", "motion": "bends SbO₆ groups"}, {"frequency_cm-1": 355, "symmetry": "Ag", "relative_intensity": null, "raman_active": true, "kinetic_energy": "O 99%", "motion": "bends SbO₆ groups"}, {"frequency_cm-1": 366, "symmetry": "Ag", "relative_intensity": null, "raman_active": true, "kinetic_energy": "O 100%", "motion": "bends SbO₆ groups"}, {"frequency_cm-1": 374, "symmetry": "Ag", "relative_intensity": null, "raman_active": true, "kinetic_energy": "O 100%", "motion": "bends SbO₆ groups"}, {"frequency_cm-1": 399, "symmetry": "Au", "relative_intensity": 2, "raman_active": false, "kinetic_energy": "O 68%, Sb 28%", "motion": "bends SbO₆ groups"}, {"frequency_cm-1": 403, "symmetry": "Ag", "relative_intensity": null, "raman_active": true, "kinetic_energy": "O 100%", "motion": "bends SbO₆ groups"}, {"frequency_cm-1": 491, "symmetry": "Au", "relative_intensity": 59, "raman_active": false, "kinetic_energy": "O 95%", "motion": "stretches Sb–O antisymmetrically"}, {"frequency_cm-1": 495, "symmetry": "Au", "relative_intensity": 99, "raman_active": false, "kinetic_energy": "O 95%", "motion": "stretches Sb–O antisymmetrically"}, {"frequency_cm-1": 496, "symmetry": "Au", "relative_intensity": 72, "raman_active": false, "kinetic_energy": "O 93%", "motion": "stretches Sb–O antisymmetrically"}, {"frequency_cm-1": 506, "symmetry": "Au", "relative_intensity": 75, "raman_active": false, "kinetic_energy": "O 94%", "motion": "stretches Sb–O antisymmetrically"}, {"frequency_cm-1": 511, "symmetry": "Ag", "relative_intensity": null, "raman_active": true, "kinetic_energy": "O 100%", "motion": "stretches Sb–O antisymmetrically"}, {"frequency_cm-1": 518, "symmetry": "Au", "relative_intensity": 90, "raman_active": false, "kinetic_energy": "O 94%", "motion": "stretches Sb–O antisymmetrically"}, {"frequency_cm-1": 521, "symmetry": "Ag", "relative_intensity": null, "raman_active": true, "kinetic_energy": "O 100%", "motion": "stretches Sb–O antisymmetrically"}, {"frequency_cm-1": 525, "symmetry": "Ag", "relative_intensity": null, "raman_active": true, "kinetic_energy": "O 100%", "motion": "stretches Sb–O antisymmetrically"}, {"frequency_cm-1": 528, "symmetry": "Au", "relative_intensity": 73, "raman_active": false, "kinetic_energy": "O 94%", "motion": "stretches Sb–O antisymmetrically"}, {"frequency_cm-1": 635, "symmetry": "Ag", "relative_intensity": null, "raman_active": true, "kinetic_energy": "O 99%", "motion": "stretches Sb–O antisymmetrically"}, {"frequency_cm-1": 670, "symmetry": "Ag", "relative_intensity": null, "raman_active": true, "kinetic_energy": "O 100%", "motion": "stretches Sb–O symmetrically"}, {"frequency_cm-1": 675, "symmetry": "Ag", "relative_intensity": null, "raman_active": true, "kinetic_energy": "O 100%", "motion": "stretches Sb–O symmetrically"}]}, "structure": {"cell": {"a": 5.999, "b": 6.007, "c": 8.468, "alpha": 89.58, "beta": 89.41, "gamma": 89.85}, "sites": [["Ba", "2i", 0.0041, 0.5198, 0.2505], ["Sr", "2i", 0.4905, 0.0302, 0.2476], ["Bi", "1a", 0, 0, 0], ["Bi", "1h", 0.5, 0.5, 0.5], ["Sb", "1b", 0, 0, 0.5], ["Sb", "1e", 0.5, 0.5, 0], ["O", "2i", 0.0861, 0.9965, 0.7289], ["O", "2i", 0.2075, 0.2542, 0.462], ["O", "2i", 0.2378, 0.299, 0.0275], ["O", "2i", 0.2557, 0.7955, 0.4502], ["O", "2i", 0.3098, 0.7691, 0.0454], ["O", "2i", 0.439, 0.5389, 0.77]], "relaxed_in": "r²SCAN", "starting_structure": "a calculated one from the Alexandria database"}, "ground_state": {"method": "r²SCAN", "program": "dft", "energy_above_hull_meV_per_atom": 19, "magnetic_order": "none"}, "notes_on_the_results": {"notes": ["The second strongest line, at 495 cm⁻¹, is 99% as strong as the strongest, so a small error could make them change places.", "The Born charges, as means over directions and each element's atoms, are 2.70 for Ba, 2.54 for Sr, 4.81 for Bi, 5.69 for Sb and −2.62 for O. A line's dipole needn't follow from the mean Born charges, since their principal values run from −4.22 to −1.70 for O.", "The remaining notes are on the crystal's structure and ground state.", "Without spin–orbit coupling, a wide gap in r²SCAN of an oxide of Bi is typically within about 10% of the measured edge of absorption."]}, "run_times": {"this_property": ["r²SCAN DFPT Γ-point phonons, permittivity and Born charges with their ground state (20 atoms, 36 k-points, further k-points of its own for the field's response): 81 s on 16 vCPUs (Intel Xeon)."]}}